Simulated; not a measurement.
{"formula": "Tb3Mn3Ga2Si", "space_group": "P-62m", "property": "surface energy and work function", "of": {"face": "(1 1 -2 0)", "terminations": ["2 Mn, with Ga2Si at 0.82 Å beneath it as cut", "Mn, with 2 Tb at 0.14 Å beneath it as cut"]}, "method": {"name": "r²SCAN on a slab", "program": "our DFT code", "known_error": "In our r²SCAN tests on four faces of Fe and Ni, work functions were 0.25 to 1.0 eV too low, and Fe's mean surface energy matched measurement; other magnets' are untested."}, "notes": ["The slab was started in the crystal's magnetic order, and no other was tried at the face.", "The surface stress is rough: in our test on one face of a metal, it went from 0.8 to 1.9 N/m with the mesh and the thickness.", "The moments are sizes, for each element's outermost atoms, however deep those lie. Each is within a sphere whose radius is about 0.4 of its atom's shortest bond, so a change in that bond at the face changes the value by that alone.", "The slab's two sides differ, so its energy and stress are their means, and any pair of numbers is in the order of the terminations.", "The slab is bare and stoichiometric. A learned potential (PET-OMat) chose its cut and starting positions, from which r²SCAN relaxed it, with its middle held. A reconstruction may have been missed, and no other thickness was tried.", "The remaining notes are on the crystal's structure and ground state.", "Tb is calculated as trivalent, with its 4f electrons held in the core, so their moment and levels are left out. Its PAW file is pslibrary's, regenerated with an added f projector that was set by agreement with VASP.", "r²SCAN can give a metal moments that are too large, or that the real one lacks, and can choose the wrong order.", "r²SCAN's large moments on Mn made several metals' volumes over 5% too large in our tests."], "caution": "The crystal's structure or ground state is in some doubt; see the notes after the results.", "structure": {"cell": {"a": 7.107, "c": 4.157}, "sites": [["Tb", "3f", 0.4163, 0, 0], ["Mn", "3g", 0.7701, 0, 0.5], ["Ga", "2d", "1/3", "2/3", 0.5], ["Si", "1a", 0, 0, 0]], "relaxed_in": "r²SCAN", "starting_structure": "a calculated one from the Materials Project", "slab": {"atoms": 36, "thickness_A": 14.3, "surface_cell": {"a": 4.16, "b": 12.25, "gamma": 90.0}}}, "values": {"mean_surface_energy_J_per_m2": 1.41, "work_function_eV": [3.94, 2.9], "mean_tensile_surface_stress_averaged_over_directions_N_per_m": 0.8, "outer_atoms_move_out_from_slab_middle_A": [{"Mn": -0.24}, {"Mn": -0.21}], "moment_within_spheres_of_topmost_atoms_μB": [{"Mn": 4.02}, {"Mn": 3.98}], "their_moment_within_spheres_in_the_crystal_μB": [{"Mn": 3.88}, {"Mn": 3.87}]}, "ground_state": {"method": "r²SCAN", "program": "our DFT code", "energy_above_hull_meV_per_atom": 30, "magnetic_order_without_4f_moments": "antiferromagnetic"}, "notes_on_the_results": {"notes": ["The cut breaks 19.6 Tb–Mn (3.25 to 3.33 Å), 7.9 Mn–Ga (2.79 to 2.86 Å), 7.9 Tb–Ga (2.97 to 2.98 Å), 7.9 Tb–Tb (3.64 to 3.75 Å) and 2.0 Tb–Si (2.97 Å) bonds per nm², for the two new faces together.", "The remaining notes are on the crystal's structure and ground state.", "The crystal lies 30 meV per atom above another structure of this formula, one from the Materials Project in space group P-6.", "A non-collinear magnetic order, of which none was calculated, is likely to be lower.", "In its magnetic order, a distortion strains the crystal by up to 0.7% and shifts atoms by up to 0.03 Å, which is averaged out in the structure that is given."]}, "run_times": {"this_property": ["The learned potential PET-OMat, first guess at the structure, which DFT may not use (18 atoms): 7 s on 4 vCPUs (Intel Xeon).", "The learned potential PET-OMat, screening and relaxations of candidate slabs, 4 runs: from 41 s (at most 96 atoms, 1 face) to 2.7 min (at most 116 atoms, 2 faces) on 16 vCPUs (AMD EPYC), summing to 7.6 min.", "Our DFT code, r²SCAN relaxation in a fixed cell, 4 runs (spin-polarised, cell with vacuum): from 67 s (18 atoms, 54 k-points, 6 steps) to 5.3 min (36 atoms, 27 k-points, 10 steps) on 16 vCPUs (AMD EPYC), summing to 14 min.", "Our DFT code, r²SCAN single point, 8 runs (spin-polarised): from 1.7 min (18 atoms, 104 k-points, cell with vacuum) to 17 min (54 atoms, 40 k-points, cell with vacuum) on 16 vCPUs, summing to 45 min.", "Together these used 18 vCPU-hours.", "These runs were for 4 cuts of its faces together."]}}